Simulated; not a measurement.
{"material": "amorphous Zr₆₇Ti₃₃ oxide", "family": "optical oxide films and glasses", "design": {"base": "Zr", "second": "Ti", "second_percent": 33, "third": null, "third_percent": 0, "fourth": null, "fourth_percent": 0}, "nominal_atomic_percent": {"O": 66.67, "Ti": 11.0, "Zr": 22.33}, "method": "The learned potential PET-MAD-S 1.6 cooled 6 melts of about 100 atoms (starting temperature 3500 to 4000 K) at 77 to 87 K/ps, with its pressure corrected to DFT's, to 45% of their starting temperature, and then to 300 K in a few ps. r²SCAN+rVV10 then relaxed each glass's atoms and volume at 0 K. Springs kept the hot anions from pairing. So fast a quench leaves more disorder than a real glass has, and the composition may really crystallise or unmix. VASP then calculated the cells in r²SCAN+rVV10 at one k-point, without spin. A cell counts as relaxed if no force is over 0.15 eV/Å. A learned potential proposes how the ions follow a strain or a field, and directions in which it slides are pinned. That can leave one cell's modulus a fifth too high. The moduli are Voigt's averages, an upper bound. Neighbours are counted within 1.32 times the cation's usual distance to its three nearest anions, and their means are over the cations. The mean bond length averages each kind of bond's median. The formation energy is from the elements' crystals and molecules, whose runs had their own cutoff and k-meshes, with no correction. The electrons' responses are plain r²SCAN's. The spectrum is of independent electrons on a finer mesh, with the empty bands raised by HSE06's shift. Tauc's line is fitted where α is 30,000 to 200,000 per cm, and no gap is given where it ends well below the cells' lowest transitions. The index is at 633 nm, from ε∞ in a finite field, with that spectrum's dispersion.", "check_against_measurements": {"summary": "Against measurements on dense films and bulk glasses of oxides and oxynitrides, this method's mean error, and its root-mean-square error in a change, were: density 1% low and 5% (45 cases); Young's modulus 18% low and 21% (29 cases); index 1% high and 3% (34 cases); dielectric constant κ 3% low and 37% (76 cases); Tauc gap 13% low and 23% (31 cases, and 1 with no value). Over amorphous materials of all sorts, they were 1% high and 2% for 50 bond lengths, and 1% high and 13% for 53 coordination numbers. No formation energy or thermal conductivity was compared.", "properties": {"density": {"bar": "met", "least_change_taken_as_resolved": "12%"}, "Young's modulus": {"bar": "missed, with an error in a change of 21% (23% among films), against a bar of 11% and 64% for predicting no change", "least_change_taken_as_resolved": "26%"}, "refractive index": {"bar": "missed, with an error in a change of 4.1% among films, against a bar of 3.5% and 19% for predicting no change", "least_change_taken_as_resolved": "7%"}, "dielectric constant κ": {"bar": "missed, with an error in a change of 37% (45% among films), against a bar of 15% and 90% for predicting no change", "least_change_taken_as_resolved": "57%"}, "Tauc gap": {"bar": "missed, with an error in a change of 23%, against a bar of 9% and 39% for predicting no change", "least_change_taken_as_resolved": "26%"}, "mean bond length": {"bar": "missed, with an error in a change of 2.7% among films, against a bar of 2% and 22% for predicting no change", "least_change_taken_as_resolved": "4%"}, "mean coordination number": {"bar": "missed, with an error in a change of 13% (15% among films), against a bar of 10% and 69% for predicting no change", "least_change_taken_as_resolved": "17%"}}}, "known_limit": "In the comparison with measurements, five of nine films with much La or Zr had a calculated κ of 1.6 to 1.8 times the measured one, though two of LaLuO₃ had a third too little. So a rise in κ that comes from adding either may not be real.", "density_g_per_cm3": {"mean": 5.027, "standard_error": 0.036, "cells": 6}, "youngs_modulus_gpa": {"mean": 135.132, "standard_error": 6.294, "cells": 6}, "refractive_index": {"mean": 2.26, "standard_error": 0.011, "cells": 4}, "static_dielectric_constant": {"mean": 25.392, "standard_error": 1.046, "cells": 4}, "tauc_gap_ev": {"mean": 4.298, "standard_error": 0.099, "cells": 4}, "mean_coordination": {"mean": 6.27, "standard_error": 0.056, "cells": 6}, "mean_bond_length_angstrom": {"mean": 2.077, "standard_error": 0.003, "cells": 6}, "formation_energy_ev_per_atom": {"mean": -3.543, "standard_error": 0.003, "cells": 6}, "reuss_lower_bound_on_youngs_modulus_gpa": 116.506, "neighbours": {"O": {"Ti": {"number": 0.922, "median_distance_angstrom": 1.939}, "Zr": {"number": 2.212, "median_distance_angstrom": 2.134}}, "Ti": {"O": {"number": 5.591, "median_distance_angstrom": 1.939}}, "Zr": {"O": {"number": 6.604, "median_distance_angstrom": 2.134}}}, "spectrum": {"note": "Near and below the gap it includes the defect states that so fast a quench leaves.", "photon_energy_ev": [3.3, 3.8, 4.3, 4.8, 5.3, 5.8, 6.3, 6.8, 7.3], "epsilon_2": [0.0, 0.0, 0.05, 0.607, 2.146, 3.285, 4.003, 5.04, 5.795]}, "notes_on_the_results": {"remarks": ["HSE06's highest filled and lowest empty levels at Γ, which may be a defect's, lie 4.57, 4.26, 4.34, 4.10 eV apart in the cells. It puts the six levels on each side of the gap 1.22 eV further apart, on average, than r²SCAN does.", "Tauc's line is fitted to the cells' mean r²SCAN spectrum of independent electrons, raised by that much, where α is 30,000 to 200,000 cm⁻¹. α first reaches 10,000 cm⁻¹ at 4.45 eV and 100,000 cm⁻¹ at 5.00 eV.", "The cells' own indices are 2.238, 2.286, 2.247, 2.270, and those cells' mean density is 4.991 g/cm³."]}, "run_times": ["melt and quench on the learned potential PET-MAD-S 1.6 (with VASP's single points, to correct its pressure), 6 runs (99 to 102 atoms): 5,709 to 6,135 s each on 4 vCPUs (Intel Xeon).", "r²SCAN+rVV10 relaxation in VASP, 6 runs (99 to 102 atoms): 321 to 2,216 s each on 16 vCPUs (AMD EPYC, Intel Xeon).", "r²SCAN response to a field in VASP, 4 runs (99 to 102 atoms): 1,593 to 2,811 s each on 16 vCPUs (AMD EPYC).", "r²SCAN+rVV10 force constants in VASP, 4 runs (99 to 102 atoms): 586 to 987 s each on 16 vCPUs (AMD EPYC, Intel Xeon).", "r²SCAN+rVV10 elastic constants in VASP, 6 runs (99 to 102 atoms): 744 to 1,284 s each on 16 vCPUs (AMD EPYC, Intel Xeon).", "HSE06 levels in VASP, 4 runs (99 to 102 atoms): 198 to 306 s each on 16 vCPUs (AMD EPYC).", "r²SCAN optical spectrum in VASP, 4 runs (99 to 102 atoms): 646 to 1,242 s each on 16 vCPUs (AMD EPYC)."]}